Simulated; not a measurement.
{"formula": "Mo2O4(P2O7)", "space_group": "Pnma", "property": "electric field gradients and quadrupole couplings", "method": {"name": "r²SCAN", "program": "dft", "known_error": "In our tests on 74 crystals, 83 quadrupole couplings of various elements lay typically 10% from the measured ones, and within 25% four times in five, though small ones can be far off."}, "notes": ["The gradients are for atoms at rest. Vzz is the tensor's principal value of largest size. A coupling is the size of eQVzz/h, for the isotope's tabulated quadrupole moment Q (Stone, IAEA, INDC(NDS)-0833, 2021). A site's number counts its element's sites in the structure's order.", "The remaining notes are on the crystal's structure and ground state.", "A real form can lie above another if it is made at high pressure or temperature. DFT can also misrank two forms, as r²SCAN puts rutile above anatase, and hcp Co above bcc.", "In a wide-gap oxide of Ti, V, Nb, Ta, Mo or W, the gap in r²SCAN is typically 0 to 15% below the measured edge of absorption, by our tests."], "caution": "Some of these results are doubtful; see the notes after them.", "values": {"sites": {"Mo1": {"Vzz_1e21_V_per_m2": -8.99, "asymmetry": 0.28, "isotope": "95Mo", "quadrupole_coupling_size_MHz": 4.78, "highest_NQR_line_MHz": 1.41}, "Mo2": {"Vzz_1e21_V_per_m2": -8.32, "asymmetry": 0.95, "isotope": "95Mo", "quadrupole_coupling_size_MHz": 4.43, "highest_NQR_line_MHz": 1.18}, "P1": {"Vzz_1e21_V_per_m2": 4.81, "asymmetry": 0.13}, "P2": {"Vzz_1e21_V_per_m2": 4.53, "asymmetry": 0.6}, "O1": {"Vzz_1e21_V_per_m2": 5.58, "asymmetry": 0.4, "Vzz_axis": "along b", "isotope": "17O", "quadrupole_coupling_size_MHz": 3.46, "highest_NQR_line_MHz": 1.01}, "O2": {"Vzz_1e21_V_per_m2": 10.7, "asymmetry": 0.05, "Vzz_axis": "towards a neighbouring P", "isotope": "17O", "quadrupole_coupling_size_MHz": 6.6, "highest_NQR_line_MHz": 1.98}, "O3": {"Vzz_1e21_V_per_m2": 6.3, "asymmetry": 0.98, "isotope": "17O", "quadrupole_coupling_size_MHz": 3.9, "highest_NQR_line_MHz": 1.03}, "O4": {"Vzz_1e21_V_per_m2": 3.71, "asymmetry": 0.44, "Vzz_axis": "along b", "isotope": "17O", "quadrupole_coupling_size_MHz": 2.29, "highest_NQR_line_MHz": 0.664}, "O5": {"Vzz_1e21_V_per_m2": -4.95, "asymmetry": 0.43, "Vzz_axis": "at 72° to its shortest bond (to Mo)", "isotope": "17O", "quadrupole_coupling_size_MHz": 3.07, "highest_NQR_line_MHz": 0.889}, "O6": {"Vzz_1e21_V_per_m2": 9.7, "asymmetry": 0.01, "Vzz_axis": "towards a neighbouring P", "isotope": "17O", "quadrupole_coupling_size_MHz": 6.0, "highest_NQR_line_MHz": 1.8}, "O7": {"Vzz_1e21_V_per_m2": 14.3, "asymmetry": 0.16, "Vzz_axis": "at 17° to its shortest bond (to P)", "isotope": "17O", "quadrupole_coupling_size_MHz": 8.86, "highest_NQR_line_MHz": 2.65}, "O8": {"Vzz_1e21_V_per_m2": 11.0, "asymmetry": 0.19, "Vzz_axis": "at 13° to its shortest bond (to P)", "isotope": "17O", "quadrupole_coupling_size_MHz": 6.8, "highest_NQR_line_MHz": 2.02}, "O9": {"Vzz_1e21_V_per_m2": 10.9, "asymmetry": 0.21, "Vzz_axis": "towards a neighbouring P", "isotope": "17O", "quadrupole_coupling_size_MHz": 6.72, "highest_NQR_line_MHz": 2.0}}}, "structure": {"cell": {"a": 12.681, "b": 6.315, "c": 10.621}, "sites": [["Mo", "4c", -0.0005, 0.25, 0.2231], ["Mo", "4c", 0.2498, 0.25, 0.4778], ["P", "4c", 0.0306, 0.25, 0.6883], ["P", "4c", 0.3436, 0.25, 0.9861], ["O", "4c", 0.046, 0.25, 0.0758], ["O", "4c", 0.107, 0.25, 0.5806], ["O", "4c", 0.112, 0.25, 0.3145], ["O", "4c", 0.3299, 0.25, 0.6019], ["O", "4c", 0.3363, 0.25, 0.3516], ["O", "4c", 0.4101, 0.25, 0.1006], ["O", "4c", 0.414, 0.25, 0.8633], ["O", "8d", 0.037, 0.0547, 0.7719], ["O", "8d", 0.2265, 0.5558, 0.4703]], "relaxed_in": "r²SCAN", "starting_structure": "a measured one from the Crystallography Open Database"}, "ground_state": {"method": "r²SCAN", "program": "dft", "energy_above_hull_meV_per_atom": 17, "magnetic_order": "none"}, "notes_on_the_results": {"notes": ["By Löwdin's projections, O7's p orbital along the axis of Vzz holds 1.49 electrons, and the two across it 1.82 each on average; O8's p orbital along the axis of Vzz holds 1.52 electrons, and the two across it 1.76 each on average; O9's p orbital along the axis of Vzz holds 1.52 electrons, and the two across it 1.76 each on average. These counts move charge from anions to cations, so they compare only between sites with like neighbours, and to about 0.03 electron. In our tests such counts followed large changes of a gradient, but not always those of about 10%.", "Where the asymmetry is near 1, Vzz's sign and axis say little.", "The remaining notes are on the crystal's structure and ground state.", "The crystal lies 17 meV per atom above another structure of this formula, one built by analogy with a form of W₂P₂O₁₁, in space group Pnma too but with its atoms arranged differently."]}, "run_times": {"this_property": ["r²SCAN single point with electric field gradients (60 atoms, 54 k-points): 29 s on 16 vCPUs (AMD EPYC).", "r²SCAN single point (60 atoms, 54 k-points): 46 s on 16 vCPUs (AMD EPYC).", "Together these used 20 vCPU-minutes."]}}